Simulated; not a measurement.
{"material": "amorphous Be₀.₉Zr₀.₁O₁.₁ on GaN", "family": "amorphous insulators on GaN and silicon carbide", "design": {"channel": "GaN", "host": "Be", "guest": "Zr", "share": 0.1, "nitrogen": 0}, "what": "one periodic stack of amorphous Be₀.₉Zr₀.₁O₁.₁ and GaN(0001), with two interfaces", "formula": "Be63Ga120Zr7H18N120O86", "method": "Quenched from the melt with the learned potential PET-MAD, and partly relaxed in r²SCAN with the channel's inner planes held. The barriers use this stack's line-up, HSE06 edges for the channel, and dielectric-dependent PBE0 edges for the vibrating glass. The channel is two mirrored halves, whose backs are capped with hydrogen and face each other across a gap.", "check_against_measurements": {"summary": "Barriers for holes were compared with 18 photoemission values from three groups, mostly of simple oxides on GaN. A change of insulator within one group's values was 0.63 eV off, against 1.03 eV for predicting no change, but among the metal oxides alone it was hardly better than predicting no change. Barriers for electrons failed the same check (1.6 eV off, no better than no change), and oxynitrides, the interface's own dipole and the other properties are unchecked.", "properties": {"barrier for holes": {"bar": "missed, with an error in a change of 0.63 eV, where 0.5 was allowed and predicting no change gives 1.03", "least_change_taken_as_resolved": "0.65 eV"}}, "failed": {"barrier for electrons": "an error in a change of 1.63 eV, against a bar of 0.50 and 1.60 for predicting no change"}}, "known_limit": "Against 12 measured cases on GaN and SiC, ten of this method's conduction edges were within about 0.8 eV, as often high as low. MgO's was about 3 eV too low, and that of an oxide of Al and Ti 1.5 eV too high. So a change in the barrier for electrons between insulators was no better than predicting none.", "caveats": ["By our own rule, a cell is partly crystallised if its cations' strongest Bragg peak is over half a perfect crystal's. Glassy ones have 0.15 to 0.4 of it, and some lie between.", "The hybrid's gaps of these glasses can miss those of real films by about 2 eV either way. Silica's is 9.9 eV against a measured 8.9 (Afanas'ev and Stesmans, 2000), and MgO's barriers on GaN are 2.3 eV for holes and 0.1 for electrons, against a measured 1.2 and 2.8 (Supardan and colleagues, 2019)."], "quench_ps": 14.1, "partly_crystallised": false, "strongest_bragg_peak_of_the_cations": 0.257, "barriers_ev": {"electrons": 2.752, "holes": 1.703}, "r2scan_gap_at_one_k_point_ev": 1.809, "largest_force_left_ev_angstrom": 0.345, "structure_from_learned_potential": {"lattice_angstrom": [[9.567, 5.524, 0.0], [-9.567, 5.524, 0.0], [0.0, 0.0, 44.25]], "sites_fractional": [["Ga", 0.9962, 0.4969, 0.6326], ["Ga", 0.1751, 0.8433, 0.6356], ["Ga", 0.0051, 0.0016, 0.6375], ["Ga", 0.165, 0.3322, 0.6318], ["Ga", 0.3324, 0.666, 0.6328], ["Ga", 0.3384, 0.1761, 0.6319], ["Ga", 0.4991, 0.5044, 0.6322], ["Ga", 0.6633, 0.8331, 0.6328], ["Ga", 0.5027, 0.0054, 0.6329], ["Ga", 0.6671, 0.3369, 0.6336], ["Ga", 0.8246, 0.6679, 0.6358], ["Ga", 0.8303, 0.169, 0.6335], ["N", 0.165, 0.6714, 0.6213], ["N", 0.3368, 0.0063, 0.6192], ["N", 0.1642, 0.1644, 0.619], ["N", 0.3297, 0.5005, 0.6176], ["N", 0.4958, 0.8357, 0.6192], ["N", 0.5045, 0.341, 0.6184], ["N", 0.6646, 0.6702, 0.6176], ["N", 0.8369, 0.002, 0.6218], ["N", 0.6658, 0.1695, 0.6182], ["N", 0.8335, 0.5051, 0.6202], ["N", 0.0008, 0.8339, 0.6223], ["N", 0.9984, 0.3321, 0.6185], ["Ga", 0.1665, 0.6678, 0.5758], ["Ga", 0.3338, 0.0005, 0.5751], ["Ga", 0.1655, 0.1656, 0.5752], ["Ga", 0.3331, 0.5, 0.5744], ["Ga", 0.4995, 0.8336, 0.5751], ["Ga", 0.501, 0.3346, 0.5748], ["Ga", 0.6666, 0.6669, 0.5747], ["Ga", 0.8349, 0.0004, 0.5763], ["Ga", 0.6666, 0.1671, 0.5748], ["Ga", 0.8329, 0.5011, 0.5757], ["Ga", 0.9999, 0.8335, 0.5768], ["Ga", 0.9998, 0.3328, 0.5748], ["N", 0.0, 0.5, 0.5609], ["N", 0.1667, 0.8333, 0.5609], ["N", 0.0, 0.0, 0.5609], ["N", 0.1667, 0.3333, 0.5609], ["N", 0.3333, 0.6667, 0.5609], ["N", 0.3333, 0.1667, 0.5609], ["N", 0.5, 0.5, 0.5609], ["N", 0.6667, 0.8333, 0.5609], ["N", 0.5, 0.0, 0.5609], ["N", 0.6667, 0.3333, 0.5609], ["N", 0.8333, 0.6667, 0.5609], ["N", 0.8333, 0.1667, 0.5609], ["Ga", 0.0, 0.5, 0.5167], ["Ga", 0.1667, 0.8333, 0.5167], ["Ga", 0.0, 0.0, 0.5167], ["Ga", 0.1667, 0.3333, 0.5167], ["Ga", 0.3333, 0.6667, 0.5167], ["Ga", 0.3333, 0.1667, 0.5167], ["Ga", 0.5, 0.5, 0.5167], ["Ga", 0.6667, 0.8333, 0.5167], ["Ga", 0.5, 0.0, 0.5167], ["Ga", 0.6667, 0.3333, 0.5167], ["Ga", 0.8333, 0.6667, 0.5167], ["Ga", 0.8333, 0.1667, 0.5167], ["N", 0.1667, 0.6667, 0.5022], ["N", 0.3333, 1.0, 0.5022], ["N", 0.1667, 0.1667, 0.5022], ["N", 0.3333, 0.5, 0.5022], ["N", 0.5, 0.8333, 0.5022], ["N", 0.5, 0.3333, 0.5022], ["N", 0.6667, 0.6667, 0.5022], ["N", 0.8333, 1.0, 0.5022], ["N", 0.6667, 0.1667, 0.5022], ["N", 0.8333, 0.5, 0.5022], ["N", 0.0, 0.8333, 0.5022], ["N", 1.0, 0.3333, 0.5022], ["Ga", 0.1667, 0.6667, 0.458], ["Ga", 0.3333, 1.0, 0.458], ["Ga", 0.1667, 0.1667, 0.458], ["Ga", 0.3333, 0.5, 0.458], ["Ga", 0.5, 0.8333, 0.458], ["Ga", 0.5, 0.3333, 0.458], ["Ga", 0.6667, 0.6667, 0.458], ["Ga", 0.8333, 1.0, 0.458], ["Ga", 0.6667, 0.1667, 0.458], ["Ga", 0.8333, 0.5, 0.458], ["Ga", 0.0, 0.8333, 0.458], ["Ga", 1.0, 0.3333, 0.458], ["N", 0.0, 0.5, 0.4435], ["N", 0.1667, 0.8333, 0.4435], ["N", 0.0, 0.0, 0.4435], ["N", 0.1667, 0.3333, 0.4435], ["N", 0.3333, 0.6667, 0.4435], ["N", 0.3333, 0.1667, 0.4435], ["N", 0.5, 0.5, 0.4435], ["N", 0.6667, 0.8333, 0.4435], ["N", 0.5, 0.0, 0.4435], ["N", 0.6667, 0.3333, 0.4435], ["N", 0.8333, 0.6667, 0.4435], ["N", 0.8333, 0.1667, 0.4435], ["Ga", 0.0, 0.5, 0.3993], ["Ga", 0.1667, 0.8333, 0.3993], ["Ga", 0.0, 0.0, 0.3993], ["Ga", 0.1667, 0.3333, 0.3993], ["Ga", 0.3333, 0.6667, 0.3993], ["Ga", 0.3333, 0.1667, 0.3993], ["Ga", 0.5, 0.5, 0.3993], ["Ga", 0.6667, 0.8333, 0.3993], ["Ga", 0.5, 0.0, 0.3993], ["Ga", 0.6667, 0.3333, 0.3993], ["Ga", 0.8333, 0.6667, 0.3993], ["Ga", 0.8333, 0.1667, 0.3993], ["N", 0.1667, 0.6667, 0.3848], ["N", 0.3333, 1.0, 0.3848], ["N", 0.1667, 0.1667, 0.3848], ["N", 0.3333, 0.5, 0.3848], ["N", 0.5, 0.8333, 0.3848], ["N", 0.5, 0.3333, 0.3848], ["N", 0.6667, 0.6667, 0.3848], ["N", 0.8333, 1.0, 0.3848], ["N", 0.6667, 0.1667, 0.3848], ["N", 0.8333, 0.5, 0.3848], ["N", 0.0, 0.8333, 0.3848], ["N", 1.0, 0.3333, 0.3848], ["H", 0.3333, 1.0, 0.3618], ["H", 0.1667, 0.1667, 0.3618], ["H", 0.3333, 0.5, 0.3618], ["H", 0.5, 0.8333, 0.3618], ["H", 0.6667, 0.6667, 0.3618], ["H", 0.6667, 0.1667, 0.3618], ["H", 0.8333, 0.5, 0.3618], ["H", 0.0, 0.8333, 0.3618], ["H", 1.0, 0.3333, 0.3618], ["Ga", 0.0059, 0.4977, 0.9998], ["Ga", 0.1717, 0.8285, 0.0021], ["Ga", 0.9928, 0.9883, 0.9991], ["Ga", 0.1665, 0.3287, 0.001], ["Ga", 0.3357, 0.6618, 0.9999], ["Ga", 0.334, 0.1684, 0.9977], ["Ga", 0.5019, 0.4973, 0.9991], ["Ga", 0.6603, 0.8256, 0.0003], ["Ga", 0.504, 0.9989, 0.0016], ["Ga", 0.6734, 0.3252, 0.0001], ["Ga", 0.83, 0.663, 0.9963], ["Ga", 0.8295, 0.1524, 0.9991], ["N", 0.1707, 0.6627, 0.016], ["N", 0.3352, 0.003, 0.0138], ["N", 0.163, 0.158, 0.0133], ["N", 0.3356, 0.4956, 0.0149], ["N", 0.4972, 0.8296, 0.0152], ["N", 0.5046, 0.3306, 0.0129], ["N", 0.6667, 0.6618, 0.0142], ["N", 0.83, 0.9901, 0.0156], ["N", 0.6695, 0.1602, 0.0163], ["N", 0.8372, 0.5, 0.0125], ["N", 0.0006, 0.8246, 0.0131], ["N", 0.9955, 0.3242, 0.0135], ["Ga", 0.1675, 0.6659, 0.0592], ["Ga", 0.334, 0.0013, 0.0583], ["Ga", 0.166, 0.1649, 0.058], ["Ga", 0.3342, 0.5, 0.0587], ["Ga", 0.4998, 0.8327, 0.0589], ["Ga", 0.5007, 0.3331, 0.0578], ["Ga", 0.6671, 0.6661, 0.0582], ["Ga", 0.8329, 0.9991, 0.0588], ["Ga", 0.6675, 0.1659, 0.0593], ["Ga", 0.8342, 0.501, 0.0575], ["Ga", 0.9992, 0.8317, 0.0579], ["Ga", 0.9987, 0.3317, 0.0581], ["N", 0.0, 0.5, 0.0732], ["N", 0.1667, 0.8333, 0.0732], ["N", 0.0, 0.0, 0.0732], ["N", 0.1667, 0.3333, 0.0732], ["N", 0.3333, 0.6667, 0.0732], ["N", 0.3333, 0.1667, 0.0732], ["N", 0.5, 0.5, 0.0732], ["N", 0.6667, 0.8333, 0.0732], ["N", 0.5, 0.0, 0.0732], ["N", 0.6667, 0.3333, 0.0732], ["N", 0.8333, 0.6667, 0.0732], ["N", 0.8333, 0.1667, 0.0732], ["Ga", 0.0, 0.5, 0.1174], ["Ga", 0.1667, 0.8333, 0.1174], ["Ga", 0.0, 0.0, 0.1174], ["Ga", 0.1667, 0.3333, 0.1174], ["Ga", 0.3333, 0.6667, 0.1174], ["Ga", 0.3333, 0.1667, 0.1174], ["Ga", 0.5, 0.5, 0.1174], ["Ga", 0.6667, 0.8333, 0.1174], ["Ga", 0.5, 0.0, 0.1174], ["Ga", 0.6667, 0.3333, 0.1174], ["Ga", 0.8333, 0.6667, 0.1174], ["Ga", 0.8333, 0.1667, 0.1174], ["N", 0.1667, 0.6667, 0.1319], ["N", 0.3333, 1.0, 0.1319], ["N", 0.1667, 0.1667, 0.1319], ["N", 0.3333, 0.5, 0.1319], ["N", 0.5, 0.8333, 0.1319], ["N", 0.5, 0.3333, 0.1319], ["N", 0.6667, 0.6667, 0.1319], ["N", 0.8333, 1.0, 0.1319], ["N", 0.6667, 0.1667, 0.1319], ["N", 0.8333, 0.5, 0.1319], ["N", 0.0, 0.8333, 0.1319], ["N", 1.0, 0.3333, 0.1319], ["Ga", 0.1667, 0.6667, 0.1761], ["Ga", 0.3333, 1.0, 0.1761], ["Ga", 0.1667, 0.1667, 0.1761], ["Ga", 0.3333, 0.5, 0.1761], ["Ga", 0.5, 0.8333, 0.1761], ["Ga", 0.5, 0.3333, 0.1761], ["Ga", 0.6667, 0.6667, 0.1761], ["Ga", 0.8333, 1.0, 0.1761], ["Ga", 0.6667, 0.1667, 0.1761], ["Ga", 0.8333, 0.5, 0.1761], ["Ga", 0.0, 0.8333, 0.1761], ["Ga", 1.0, 0.3333, 0.1761], ["N", 0.0, 0.5, 0.1905], ["N", 0.1667, 0.8333, 0.1905], ["N", 0.0, 0.0, 0.1905], ["N", 0.1667, 0.3333, 0.1905], ["N", 0.3333, 0.6667, 0.1905], ["N", 0.3333, 0.1667, 0.1905], ["N", 0.5, 0.5, 0.1905], ["N", 0.6667, 0.8333, 0.1905], ["N", 0.5, 0.0, 0.1905], ["N", 0.6667, 0.3333, 0.1905], ["N", 0.8333, 0.6667, 0.1905], ["N", 0.8333, 0.1667, 0.1905], ["Ga", 0.0, 0.5, 0.2348], ["Ga", 0.1667, 0.8333, 0.2348], ["Ga", 0.0, 0.0, 0.2348], ["Ga", 0.1667, 0.3333, 0.2348], ["Ga", 0.3333, 0.6667, 0.2348], ["Ga", 0.3333, 0.1667, 0.2348], ["Ga", 0.5, 0.5, 0.2348], ["Ga", 0.6667, 0.8333, 0.2348], ["Ga", 0.5, 0.0, 0.2348], ["Ga", 0.6667, 0.3333, 0.2348], ["Ga", 0.8333, 0.6667, 0.2348], ["Ga", 0.8333, 0.1667, 0.2348], ["N", 0.1667, 0.6667, 0.2492], ["N", 0.3333, 1.0, 0.2492], ["N", 0.1667, 0.1667, 0.2492], ["N", 0.3333, 0.5, 0.2492], ["N", 0.5, 0.8333, 0.2492], ["N", 0.5, 0.3333, 0.2492], ["N", 0.6667, 0.6667, 0.2492], ["N", 0.8333, 1.0, 0.2492], ["N", 0.6667, 0.1667, 0.2492], ["N", 0.8333, 0.5, 0.2492], ["N", 0.0, 0.8333, 0.2492], ["N", 1.0, 0.3333, 0.2492], ["H", 0.3333, 1.0, 0.2723], ["H", 0.1667, 0.1667, 0.2723], ["H", 0.3333, 0.5, 0.2723], ["H", 0.5, 0.8333, 0.2723], ["H", 0.6667, 0.6667, 0.2723], ["H", 0.6667, 0.1667, 0.2723], ["H", 0.8333, 0.5, 0.2723], ["H", 0.0, 0.8333, 0.2723], ["H", 1.0, 0.3333, 0.2723], ["O", 0.3129, 0.9781, 0.9197], ["Be", 0.6004, 0.925, 0.6895], ["O", 0.3595, 0.0598, 0.8121], ["Zr", 0.0035, 0.8068, 0.8688], ["Be", 0.7017, 0.3242, 0.7934], ["Be", 0.9822, 0.9669, 0.7159], ["O", 0.6243, 0.9371, 0.7229], ["O", 0.7027, 0.5845, 0.7648], ["O", 0.928, 0.9371, 0.9603], ["Be", 0.7398, 0.7242, 0.7434], ["O", 0.9902, 0.6971, 0.7682], ["Be", 0.4264, 0.5189, 0.8903], ["O", 0.431, 0.7303, 0.7548], ["O", 0.1276, 0.305, 0.7615], ["O", 0.2822, 0.182, 0.7722], ["Be", 0.6043, 0.8275, 0.824], ["O", 0.2536, 0.2249, 0.7197], ["Be", 0.917, 0.4063, 0.7928], ["Be", 0.2015, 0.1966, 0.6858], ["Be", 0.3609, 0.137, 0.9289], ["O", 0.1288, 0.9472, 0.7296], ["Be", 0.6965, 0.6378, 0.8038], ["O", 0.9118, 0.5912, 0.8687], ["O", 0.7967, 0.6548, 0.9541], ["Be", 0.6766, 0.1333, 0.9486], ["O", 0.6416, 0.1608, 0.8117], ["Be", 0.7705, 0.121, 0.7999], ["O", 0.2159, 0.9473, 0.864], ["O", 0.3046, 0.3636, 0.9096], ["O", 0.6295, 0.8185, 0.6735], ["Be", 0.1176, 0.422, 0.9453], ["Be", 0.5463, 0.238, 0.7382], ["Be", 0.5764, 0.7827, 0.7395], ["O", 0.6649, 0.3216, 0.6748], ["O", 0.8839, 0.7958, 0.7249], ["O", 0.6638, 0.4254, 0.9184], ["Be", 0.0516, 0.2233, 0.7954], ["Be", 0.8652, 0.6736, 0.7], ["O", 0.5121, 0.0173, 0.9593], ["O", 0.1663, 0.324, 0.8207], ["O", 0.9149, 0.9197, 0.8579], ["O", 0.6556, 0.9487, 0.8894], ["O", 0.6102, 0.7141, 0.807], ["Be", 0.3664, 0.9324, 0.9477], ["Be", 0.2047, 0.6655, 0.9483], ["Be", 0.0104, 0.8084, 0.7438], ["O", 0.1902, 0.3485, 0.9598], ["O", 0.8203, 0.5327, 0.7177], ["O", 0.5322, 0.0245, 0.6767], ["Be", 0.2602, 0.2916, 0.752], ["O", 0.9405, 0.0677, 0.7297], ["Be", 0.8998, 0.9544, 0.8227], ["O", 0.7538, 0.6518, 0.6745], ["O", 0.8611, 0.8082, 0.8027], ["O", 0.9271, 0.2575, 0.8029], ["O", 0.1682, 0.5997, 0.7355], ["O", 0.4035, 0.439, 0.7599], ["O", 0.4008, 0.1128, 0.7212], ["Be", 0.053, 0.3825, 0.8219], ["Be", 0.5916, 0.1789, 0.8449], ["O", 0.478, 0.8168, 0.8423], ["Be", 0.5405, 0.9309, 0.8683], ["O", 0.1942, 0.3348, 0.6734], ["Be", 0.6542, 0.5296, 0.9412], ["Be", 0.3975, 0.8398, 0.7686], ["O", 0.7262, 0.85, 0.7578], ["Be", 0.5749, 0.3535, 0.8894], ["O", 0.5124, 0.6643, 0.9086], ["O", 0.3365, 0.2069, 0.9556], ["O", 0.7883, 0.0868, 0.9586], ["O", 0.5968, 0.6561, 0.7228], ["Be", 0.7878, 0.0011, 0.7434], ["Zr", 0.3015, 0.8694, 0.8322], ["O", 0.8104, 0.1895, 0.6742], ["Be", 0.1237, 0.9015, 0.6931], ["O", 0.0897, 0.417, 0.911], ["O", 0.0011, 0.4667, 0.6741], ["Be", 0.363, 0.0413, 0.8856], ["Be", 0.1034, 0.6722, 0.7919], ["Be", 0.7387, 0.8406, 0.7917], ["O", 0.4984, 0.4338, 0.8752], ["Be", 0.87, 0.9724, 0.8869], ["O", 0.349, 0.666, 0.9573], ["Be", 0.0078, 0.2263, 0.7371], ["O", 0.6354, 0.8078, 0.9584], ["O", 0.7114, 0.2883, 0.962], ["Be", 0.6422, 0.8111, 0.9062], ["Zr", 0.1396, 0.6412, 0.6963], ["O", 0.3411, 0.5792, 0.8113], ["O", 0.2573, 0.8972, 0.6786], ["O", 0.2683, 0.7741, 0.7896], ["O", 0.6897, 0.5474, 0.8305], ["Be", 0.3237, 0.4442, 0.8283], ["Zr", 0.1184, 0.3004, 0.8797], ["Be", 0.3427, 0.6416, 0.8445], ["Be", 0.3581, 0.2918, 0.8863], ["O", 0.4151, 0.3555, 0.818], ["O", 0.0731, 0.5202, 0.9607], ["O", 0.0617, 0.0146, 0.6798], ["Zr", 0.2351, 0.1483, 0.821], ["Be", 0.8084, 0.2662, 0.7433], ["O", 0.6304, 0.325, 0.8571], ["O", 0.0746, 0.7729, 0.8214], ["Zr", 0.0666, 0.5555, 0.883], ["Be", 0.4342, 0.3249, 0.7821], ["Be", 0.4031, 0.252, 0.705], ["Be", 0.3952, 0.0222, 0.6926], ["O", 0.7636, 0.1128, 0.7625], ["Be", 0.9653, 0.7606, 0.7983], ["O", 0.715, 0.1987, 0.9129], ["Be", 0.7707, 0.1102, 0.8994], ["O", 0.801, 0.8635, 0.9132], ["O", 0.4868, 0.9968, 0.7664], ["O", 0.2215, 0.6781, 0.8539], ["O", 0.2168, 0.8194, 0.9612], ["O", 0.5463, 0.3756, 0.7202], ["O", 0.4993, 0.5031, 0.9558], ["O", 0.4748, 0.5305, 0.6724], ["O", 0.5465, 0.2689, 0.7751], ["O", 0.8161, 0.3855, 0.7646], ["O", 0.2263, 0.2012, 0.8645], ["O", 0.9437, 0.3086, 0.7237], ["Be", 0.8898, 0.8111, 0.9366], ["Be", 0.7747, 0.4764, 0.8428], ["Be", 0.2603, 0.096, 0.7393], ["Be", 0.4926, 0.67, 0.9449], ["O", 0.0364, 0.0741, 0.8063], ["O", 0.6591, 0.1975, 0.7246], ["Be", 0.5511, 0.4265, 0.8426], ["O", 0.8234, 0.4284, 0.8155], ["Be", 0.1593, 0.829, 0.9261], ["O", 0.0275, 0.392, 0.8557], ["Be", 0.4969, 0.1095, 0.7903], ["Be", 0.9276, 0.3207, 0.6905], ["Be", 0.616, 0.0508, 0.7447], ["Be", 0.6858, 0.4254, 0.7015], ["Be", 0.3215, 0.4911, 0.678], ["O", 0.296, 0.6219, 0.6744], ["Zr", 0.2675, 0.5449, 0.7704], ["Be", 0.6144, 0.6651, 0.6866], ["O", 0.7533, 0.9682, 0.8143], ["O", 0.0797, 0.5145, 0.7954], ["O", 0.4805, 0.0316, 0.863], ["Be", 0.5528, 0.5092, 0.7418], ["O", 0.4236, 0.2009, 0.8975], ["O", 0.9211, 0.1314, 0.8896], ["O", 0.173, 0.6998, 0.9142], ["Be", 0.7904, 0.9422, 0.9502], ["Be", 0.8196, 0.5335, 0.7536], ["O", 0.3242, 0.5067, 0.8625], ["Be", 0.7115, 0.324, 0.9289], ["O", 0.0212, 0.8258, 0.9139], ["Be", 0.6713, 0.1889, 0.688], ["Be", 0.3251, 0.351, 0.945], ["O", 0.0213, 0.7374, 0.6871], ["O", 0.34, 0.1958, 0.6724]]}, "structure_after_r2scan": {"lattice_angstrom": [[9.567, 5.524, 0.0], [-9.567, 5.524, 0.0], [0.0, 0.0, 44.25]], "sites_fractional": [["Ga", 0.9961, 0.4981, 0.6332], ["Ga", 0.1744, 0.8433, 0.6359], ["Ga", 0.0047, 0.002, 0.6374], ["Ga", 0.1642, 0.3325, 0.632], ["Ga", 0.3312, 0.6667, 0.6339], ["Ga", 0.3381, 0.1768, 0.632], ["Ga", 0.4984, 0.505, 0.6326], ["Ga", 0.6634, 0.8339, 0.6332], ["Ga", 0.5023, 0.0058, 0.6332], ["Ga", 0.6664, 0.3371, 0.6336], ["Ga", 0.8238, 0.6677, 0.6362], ["Ga", 0.8299, 0.1698, 0.6339], ["N", 0.1649, 0.6717, 0.6213], ["N", 0.3364, 0.0066, 0.6195], ["N", 0.1641, 0.1653, 0.619], ["N", 0.3289, 0.5017, 0.618], ["N", 0.4952, 0.8357, 0.6196], ["N", 0.5041, 0.3419, 0.6185], ["N", 0.6642, 0.6709, 0.6179], ["N", 0.8365, 0.003, 0.6219], ["N", 0.6654, 0.1698, 0.6184], ["N", 0.8332, 0.5054, 0.6204], ["N", 0.0004, 0.834, 0.6224], ["N", 0.9978, 0.3332, 0.6189], ["Ga", 0.1666, 0.6678, 0.576], ["Ga", 0.3338, 0.0006, 0.5753], ["Ga", 0.1655, 0.1658, 0.5752], ["Ga", 0.333, 0.5003, 0.5747], ["Ga", 0.4992, 0.8334, 0.5753], ["Ga", 0.5011, 0.3349, 0.5749], ["Ga", 0.6666, 0.667, 0.5748], ["Ga", 0.8348, 0.0006, 0.5764], ["Ga", 0.6665, 0.1672, 0.5749], ["Ga", 0.833, 0.5012, 0.5759], ["Ga", 0.9997, 0.8334, 0.5768], ["Ga", 0.9997, 0.333, 0.575], ["N", 0.0, 0.5, 0.5609], ["N", 0.1667, 0.8333, 0.5609], ["N", 0.0, 0.0, 0.5609], ["N", 0.1667, 0.3333, 0.5609], ["N", 0.3333, 0.6667, 0.5609], ["N", 0.3333, 0.1667, 0.5609], ["N", 0.5, 0.5, 0.5609], ["N", 0.6667, 0.8333, 0.5609], ["N", 0.5, 0.0, 0.5609], ["N", 0.6667, 0.3333, 0.5609], ["N", 0.8333, 0.6667, 0.5609], ["N", 0.8333, 0.1667, 0.5609], ["Ga", 0.0, 0.5, 0.5167], ["Ga", 0.1667, 0.8333, 0.5167], ["Ga", 0.0, 0.0, 0.5167], ["Ga", 0.1667, 0.3333, 0.5167], ["Ga", 0.3333, 0.6667, 0.5167], ["Ga", 0.3333, 0.1667, 0.5167], ["Ga", 0.5, 0.5, 0.5167], ["Ga", 0.6667, 0.8333, 0.5167], ["Ga", 0.5, 0.0, 0.5167], ["Ga", 0.6667, 0.3333, 0.5167], ["Ga", 0.8333, 0.6667, 0.5167], ["Ga", 0.8333, 0.1667, 0.5167], ["N", 0.1667, 0.6667, 0.5022], ["N", 0.3333, 1.0, 0.5022], ["N", 0.1667, 0.1667, 0.5022], ["N", 0.3333, 0.5, 0.5022], ["N", 0.5, 0.8333, 0.5022], ["N", 0.5, 0.3333, 0.5022], ["N", 0.6667, 0.6667, 0.5022], ["N", 0.8333, 1.0, 0.5022], ["N", 0.6667, 0.1667, 0.5022], ["N", 0.8333, 0.5, 0.5022], ["N", 0.0, 0.8333, 0.5022], ["N", 1.0, 0.3333, 0.5022], ["Ga", 0.1667, 0.6667, 0.458], ["Ga", 0.3333, 1.0, 0.458], ["Ga", 0.1667, 0.1667, 0.458], ["Ga", 0.3333, 0.5, 0.458], ["Ga", 0.5, 0.8333, 0.458], ["Ga", 0.5, 0.3333, 0.458], ["Ga", 0.6667, 0.6667, 0.458], ["Ga", 0.8333, 1.0, 0.458], ["Ga", 0.6667, 0.1667, 0.458], ["Ga", 0.8333, 0.5, 0.458], ["Ga", 0.0, 0.8333, 0.458], ["Ga", 1.0, 0.3333, 0.458], ["N", 0.0, 0.5, 0.4435], ["N", 0.1667, 0.8333, 0.4435], ["N", 0.0, 0.0, 0.4435], ["N", 0.1667, 0.3333, 0.4435], ["N", 0.3333, 0.6667, 0.4435], ["N", 0.3333, 0.1667, 0.4435], ["N", 0.5, 0.5, 0.4435], ["N", 0.6667, 0.8333, 0.4435], ["N", 0.5, 0.0, 0.4435], ["N", 0.6667, 0.3333, 0.4435], ["N", 0.8333, 0.6667, 0.4435], ["N", 0.8333, 0.1667, 0.4435], ["Ga", 0.0, 0.5, 0.3993], ["Ga", 0.1667, 0.8333, 0.3993], ["Ga", 0.0, 0.0, 0.3993], ["Ga", 0.1667, 0.3333, 0.3993], ["Ga", 0.3333, 0.6667, 0.3993], ["Ga", 0.3333, 0.1667, 0.3993], ["Ga", 0.5, 0.5, 0.3993], ["Ga", 0.6667, 0.8333, 0.3993], ["Ga", 0.5, 0.0, 0.3993], ["Ga", 0.6667, 0.3333, 0.3993], ["Ga", 0.8333, 0.6667, 0.3993], ["Ga", 0.8333, 0.1667, 0.3993], ["N", 0.1667, 0.6667, 0.3848], ["N", 0.3333, 1.0, 0.3848], ["N", 0.1667, 0.1667, 0.3848], ["N", 0.3333, 0.5, 0.3848], ["N", 0.5, 0.8333, 0.3848], ["N", 0.5, 0.3333, 0.3848], ["N", 0.6667, 0.6667, 0.3848], ["N", 0.8333, 1.0, 0.3848], ["N", 0.6667, 0.1667, 0.3848], ["N", 0.8333, 0.5, 0.3848], ["N", 0.0, 0.8333, 0.3848], ["N", 1.0, 0.3333, 0.3848], ["H", 0.3333, 1.0, 0.3618], ["H", 0.1667, 0.1667, 0.3618], ["H", 0.3333, 0.5, 0.3618], ["H", 0.5, 0.8333, 0.3618], ["H", 0.6667, 0.6667, 0.3618], ["H", 0.6667, 0.1667, 0.3618], ["H", 0.8333, 0.5, 0.3618], ["H", 0.0, 0.8333, 0.3618], ["H", 1.0, 0.3333, 0.3618], ["Ga", 0.0061, 0.4997, 0.0], ["Ga", 0.1722, 0.83, 0.0023], ["Ga", 0.9931, 0.9905, 0.9995], ["Ga", 0.1667, 0.3307, 0.0011], ["Ga", 0.3357, 0.6632, 0.0], ["Ga", 0.3343, 0.1705, 0.9981], ["Ga", 0.5023, 0.4994, 0.9992], ["Ga", 0.6605, 0.8269, 0.0006], ["Ga", 0.5049, 0.0006, 0.0025], ["Ga", 0.6737, 0.3274, 0.0008], ["Ga", 0.8303, 0.6649, 0.9967], ["Ga", 0.83, 0.1544, 0.9996], ["N", 0.1713, 0.6643, 0.0162], ["N", 0.3358, 0.0048, 0.014], ["N", 0.1633, 0.1601, 0.0134], ["N", 0.336, 0.4972, 0.015], ["N", 0.4975, 0.8306, 0.0155], ["N", 0.5049, 0.3326, 0.0131], ["N", 0.6671, 0.6634, 0.0145], ["N", 0.83, 0.9915, 0.0158], ["N", 0.6706, 0.1625, 0.0167], ["N", 0.8379, 0.502, 0.0129], ["N", 0.0012, 0.8266, 0.0131], ["N", 0.9962, 0.3262, 0.0137], ["Ga", 0.1676, 0.6661, 0.0593], ["Ga", 0.3339, 0.0016, 0.0585], ["Ga", 0.166, 0.1652, 0.058], ["Ga", 0.3343, 0.5003, 0.0587], ["Ga", 0.4997, 0.8327, 0.059], ["Ga", 0.5007, 0.3335, 0.0579], ["Ga", 0.667, 0.6663, 0.0583], ["Ga", 0.8327, 0.9992, 0.0589], ["Ga", 0.6677, 0.1662, 0.0595], ["Ga", 0.8345, 0.5014, 0.0576], ["Ga", 0.9992, 0.8319, 0.0579], ["Ga", 0.9987, 0.3319, 0.0581], ["N", 0.0, 0.5, 0.0732], ["N", 0.1667, 0.8333, 0.0732], ["N", 0.0, 0.0, 0.0732], ["N", 0.1667, 0.3333, 0.0732], ["N", 0.3333, 0.6667, 0.0732], ["N", 0.3333, 0.1667, 0.0732], ["N", 0.5, 0.5, 0.0732], ["N", 0.6667, 0.8333, 0.0732], ["N", 0.5, 0.0, 0.0732], ["N", 0.6667, 0.3333, 0.0732], ["N", 0.8333, 0.6667, 0.0732], ["N", 0.8333, 0.1667, 0.0732], ["Ga", 0.0, 0.5, 0.1174], ["Ga", 0.1667, 0.8333, 0.1174], ["Ga", 0.0, 0.0, 0.1174], ["Ga", 0.1667, 0.3333, 0.1174], ["Ga", 0.3333, 0.6667, 0.1174], ["Ga", 0.3333, 0.1667, 0.1174], ["Ga", 0.5, 0.5, 0.1174], ["Ga", 0.6667, 0.8333, 0.1174], ["Ga", 0.5, 0.0, 0.1174], ["Ga", 0.6667, 0.3333, 0.1174], ["Ga", 0.8333, 0.6667, 0.1174], ["Ga", 0.8333, 0.1667, 0.1174], ["N", 0.1667, 0.6667, 0.1319], ["N", 0.3333, 1.0, 0.1319], ["N", 0.1667, 0.1667, 0.1319], ["N", 0.3333, 0.5, 0.1319], ["N", 0.5, 0.8333, 0.1319], ["N", 0.5, 0.3333, 0.1319], ["N", 0.6667, 0.6667, 0.1319], ["N", 0.8333, 1.0, 0.1319], ["N", 0.6667, 0.1667, 0.1319], ["N", 0.8333, 0.5, 0.1319], ["N", 0.0, 0.8333, 0.1319], ["N", 1.0, 0.3333, 0.1319], ["Ga", 0.1667, 0.6667, 0.1761], ["Ga", 0.3333, 1.0, 0.1761], ["Ga", 0.1667, 0.1667, 0.1761], ["Ga", 0.3333, 0.5, 0.1761], ["Ga", 0.5, 0.8333, 0.1761], ["Ga", 0.5, 0.3333, 0.1761], ["Ga", 0.6667, 0.6667, 0.1761], ["Ga", 0.8333, 1.0, 0.1761], ["Ga", 0.6667, 0.1667, 0.1761], ["Ga", 0.8333, 0.5, 0.1761], ["Ga", 0.0, 0.8333, 0.1761], ["Ga", 1.0, 0.3333, 0.1761], ["N", 0.0, 0.5, 0.1905], ["N", 0.1667, 0.8333, 0.1905], ["N", 0.0, 0.0, 0.1905], ["N", 0.1667, 0.3333, 0.1905], ["N", 0.3333, 0.6667, 0.1905], ["N", 0.3333, 0.1667, 0.1905], ["N", 0.5, 0.5, 0.1905], ["N", 0.6667, 0.8333, 0.1905], ["N", 0.5, 0.0, 0.1905], ["N", 0.6667, 0.3333, 0.1905], ["N", 0.8333, 0.6667, 0.1905], ["N", 0.8333, 0.1667, 0.1905], ["Ga", 0.0, 0.5, 0.2348], ["Ga", 0.1667, 0.8333, 0.2348], ["Ga", 0.0, 0.0, 0.2348], ["Ga", 0.1667, 0.3333, 0.2348], ["Ga", 0.3333, 0.6667, 0.2348], ["Ga", 0.3333, 0.1667, 0.2348], ["Ga", 0.5, 0.5, 0.2348], ["Ga", 0.6667, 0.8333, 0.2348], ["Ga", 0.5, 0.0, 0.2348], ["Ga", 0.6667, 0.3333, 0.2348], ["Ga", 0.8333, 0.6667, 0.2348], ["Ga", 0.8333, 0.1667, 0.2348], ["N", 0.1667, 0.6667, 0.2492], ["N", 0.3333, 1.0, 0.2492], ["N", 0.1667, 0.1667, 0.2492], ["N", 0.3333, 0.5, 0.2492], ["N", 0.5, 0.8333, 0.2492], ["N", 0.5, 0.3333, 0.2492], ["N", 0.6667, 0.6667, 0.2492], ["N", 0.8333, 1.0, 0.2492], ["N", 0.6667, 0.1667, 0.2492], ["N", 0.8333, 0.5, 0.2492], ["N", 0.0, 0.8333, 0.2492], ["N", 1.0, 0.3333, 0.2492], ["H", 0.3333, 1.0, 0.2723], ["H", 0.1667, 0.1667, 0.2723], ["H", 0.3333, 0.5, 0.2723], ["H", 0.5, 0.8333, 0.2723], ["H", 0.6667, 0.6667, 0.2723], ["H", 0.6667, 0.1667, 0.2723], ["H", 0.8333, 0.5, 0.2723], ["H", 0.0, 0.8333, 0.2723], ["H", 1.0, 0.3333, 0.2723], ["O", 0.3211, 0.9856, 0.9216], ["Be", 0.6002, 0.9271, 0.6897], ["O", 0.3676, 0.075, 0.8137], ["Zr", 0.0081, 0.8239, 0.8706], ["Be", 0.7038, 0.3288, 0.7945], ["Be", 0.9803, 0.9692, 0.7152], ["O", 0.6218, 0.9396, 0.7232], ["O", 0.7003, 0.5838, 0.7638], ["O", 0.927, 0.9411, 0.9608], ["Be", 0.7382, 0.7254, 0.7436], ["O", 0.0028, 0.7169, 0.7699], ["Be", 0.427, 0.5242, 0.8897], ["O", 0.4274, 0.7328, 0.7548], ["O", 0.1263, 0.3051, 0.7603], ["O", 0.2829, 0.1846, 0.7719], ["Be", 0.6041, 0.8339, 0.824], ["O", 0.2541, 0.2274, 0.7195], ["Be", 0.9198, 0.4142, 0.793], ["Be", 0.2016, 0.2, 0.6856], ["Be", 0.3626, 0.1425, 0.9295], ["O", 0.1272, 0.9512, 0.7292], ["Be", 0.702, 0.6502, 0.8062], ["O", 0.921, 0.608, 0.8681], ["O", 0.7974, 0.6587, 0.9546], ["Be", 0.677, 0.137, 0.9494], ["O", 0.6453, 0.1691, 0.812], ["Be", 0.7722, 0.1265, 0.7999], ["O", 0.2243, 0.9482, 0.8689], ["O", 0.3007, 0.3635, 0.9096], ["O", 0.6304, 0.8207, 0.6739], ["Be", 0.1175, 0.4264, 0.9454], ["Be", 0.5459, 0.24, 0.7385], ["Be", 0.5735, 0.7849, 0.7397], ["O", 0.6622, 0.3213, 0.6747], ["O", 0.8821, 0.7971, 0.725], ["O", 0.6628, 0.4291, 0.9187], ["Be", 0.0512, 0.2279, 0.7941], ["Be", 0.8632, 0.6742, 0.7004], ["O", 0.5162, 0.0198, 0.9606], ["O", 0.1721, 0.3326, 0.8179], ["O", 0.9152, 0.9326, 0.8581], ["O", 0.6594, 0.9524, 0.8892], ["O", 0.61, 0.7198, 0.8072], ["Be", 0.3711, 0.9362, 0.9488], ["Be", 0.2064, 0.6691, 0.9483], ["Be", 0.0098, 0.8153, 0.7444], ["O", 0.1882, 0.3509, 0.96], ["O", 0.8183, 0.5315, 0.7175], ["O", 0.5314, 0.0251, 0.677], ["Be", 0.259, 0.2924, 0.7516], ["O", 0.9372, 0.0691, 0.7288], ["Be", 0.8999, 0.9612, 0.8228], ["O", 0.7508, 0.6494, 0.6749], ["O", 0.8586, 0.8115, 0.8028], ["O", 0.9285, 0.2635, 0.8029], ["O", 0.1588, 0.6235, 0.7399], ["O", 0.4021, 0.4409, 0.76], ["O", 0.4004, 0.1144, 0.7212], ["Be", 0.0573, 0.3861, 0.8215], ["Be", 0.592, 0.1845, 0.8453], ["O", 0.4802, 0.8216, 0.8427], ["Be", 0.5436, 0.9367, 0.8679], ["O", 0.1915, 0.3365, 0.6738], ["Be", 0.6547, 0.5352, 0.9413], ["Be", 0.3955, 0.8443, 0.7689], ["O", 0.7247, 0.8523, 0.7577], ["Be", 0.5746, 0.3583, 0.8895], ["O", 0.514, 0.667, 0.9087], ["O", 0.3365, 0.2116, 0.9562], ["O", 0.789, 0.0906, 0.9591], ["O", 0.5939, 0.6583, 0.7229], ["Be", 0.786, 0.0029, 0.743], ["Zr", 0.2937, 0.8784, 0.8323], ["O", 0.8097, 0.1912, 0.6747], ["Be", 0.1221, 0.9038, 0.693], ["O", 0.092, 0.4255, 0.9111], ["O", 0.9999, 0.4704, 0.6748], ["Be", 0.3699, 0.0456, 0.887], ["Be", 0.1162, 0.6666, 0.777], ["Be", 0.738, 0.8455, 0.7916], ["O", 0.4959, 0.4362, 0.8753], ["Be", 0.8619, 0.9776, 0.8866], ["O", 0.35, 0.6678, 0.9575], ["Be", 0.006, 0.2276, 0.7364], ["O", 0.6363, 0.8109, 0.9588], ["O", 0.7106, 0.2922, 0.9626], ["Be", 0.644, 0.8127, 0.9058], ["Zr", 0.1354, 0.6442, 0.698], ["O", 0.3452, 0.5869, 0.8112], ["O", 0.2563, 0.8974, 0.6794], ["O", 0.2649, 0.7841, 0.7894], ["O", 0.6911, 0.5556, 0.8319], ["Be", 0.3265, 0.4499, 0.8283], ["Zr", 0.1152, 0.3023, 0.8811], ["Be", 0.3457, 0.6514, 0.8443], ["Be", 0.3551, 0.2933, 0.886], ["O", 0.417, 0.3614, 0.818], ["O", 0.0748, 0.5245, 0.9612], ["O", 0.0607, 0.015, 0.6796], ["Zr", 0.2314, 0.153, 0.8203], ["Be", 0.809, 0.2696, 0.7435], ["O", 0.6326, 0.3316, 0.8575], ["O", 0.0869, 0.8358, 0.8247], ["Zr", 0.0723, 0.565, 0.8819], ["Be", 0.4351, 0.3276, 0.7826], ["Be", 0.4028, 0.2537, 0.7047], ["Be", 0.3951, 0.021, 0.6933], ["O", 0.7653, 0.1168, 0.7622], ["Be", 0.9786, 0.7818, 0.7995], ["O", 0.7105, 0.1998, 0.9139], ["Be", 0.7682, 0.1145, 0.9], ["O", 0.8024, 0.8659, 0.913], ["O", 0.4888, 0.0019, 0.7673], ["O", 0.222, 0.6854, 0.8525], ["O", 0.2208, 0.8218, 0.9619], ["O", 0.545, 0.3773, 0.72], ["O", 0.5007, 0.5081, 0.9562], ["O", 0.4724, 0.5323, 0.6726], ["O", 0.548, 0.2743, 0.7752], ["O", 0.8145, 0.3884, 0.7649], ["O", 0.2233, 0.2043, 0.8639], ["O", 0.9457, 0.3154, 0.7238], ["Be", 0.8932, 0.8168, 0.9371], ["Be", 0.7792, 0.4873, 0.843], ["Be", 0.2596, 0.0982, 0.7391], ["Be", 0.4934, 0.6721, 0.945], ["O", 0.0329, 0.0804, 0.8056], ["O", 0.6591, 0.2007, 0.7248], ["Be", 0.5516, 0.4308, 0.8427], ["O", 0.8272, 0.4368, 0.816], ["Be", 0.1652, 0.8363, 0.9264], ["O", 0.0333, 0.3968, 0.8554], ["Be", 0.4999, 0.1165, 0.7911], ["Be", 0.9269, 0.3235, 0.6906], ["Be", 0.6158, 0.0544, 0.7451], ["Be", 0.6832, 0.4275, 0.7006], ["Be", 0.3189, 0.4924, 0.678], ["O", 0.2922, 0.6232, 0.676], ["Zr", 0.2723, 0.5432, 0.7714], ["Be", 0.6122, 0.6664, 0.6868], ["O", 0.7528, 0.9737, 0.8143], ["O", 0.0841, 0.5171, 0.7932], ["O", 0.4869, 0.0395, 0.8639], ["Be", 0.5509, 0.5109, 0.7417], ["O", 0.423, 0.2057, 0.8979], ["O", 0.9189, 0.1377, 0.8915], ["O", 0.1748, 0.7041, 0.9144], ["Be", 0.7902, 0.9463, 0.9509], ["Be", 0.8004, 0.5216, 0.7527], ["O", 0.3248, 0.5137, 0.8623], ["Be", 0.709, 0.3266, 0.9294], ["O", 0.0277, 0.8365, 0.9162], ["Be", 0.6704, 0.1905, 0.6883], ["Be", 0.3216, 0.3516, 0.945], ["O", 0.0195, 0.7385, 0.6875], ["O", 0.3392, 0.1997, 0.6722]]}, "definitions": "The barrier for holes is the channel's valence edge less the insulator's, and that for electrons is the insulator's conduction edge less the channel's. By our own rule, the glass's valence edge passes over one filled level for every 20 anions, which in oxides usually puts it 0.2 to 0.7 eV under the highest, and with nitrogen can put it further. Its conduction edge passes over up to as many empty levels that are spread over fewer than ten atoms.", "run_times": ["r²SCAN and HSE06 on the channel's crystal (4 atoms): 11 s on 16 vCPUs (Intel Xeon).", "melt, quench and vibrations of the glass with PET-MAD, 6 runs (141 atoms): 2,813 to 4,764 s each on 4 vCPUs (AMD EPYC).", "r²SCAN relaxation of the glass in the DFT code, 6 runs (141 atoms): 96 to 371 s each on 16 vCPUs (AMD EPYC, Intel Xeon).", "levels of the glass in the DFT code, once with HSE06 and twice with dielectric-dependent PBE0, 6 runs (141 atoms): 132 to 295 s each on 16 vCPUs (AMD EPYC, Intel Xeon).", "melt and quench of the insulator on the channel with PET-MAD, 10 runs (324 atoms): 792 to 4,879 s each on 16 vCPUs (AMD EPYC, Intel Xeon).", "r²SCAN relaxation of the stack in the DFT code, 10 runs (414 atoms): 320 to 986 s each on 16 vCPUs (AMD EPYC, Intel Xeon)."]}